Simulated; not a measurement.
{"formula": "WNCl3", "space_group": "P-1", "property": "electric field gradients and quadrupole couplings", "method": {"name": "r²SCAN+rVV10", "program": "dft", "known_error": "In our tests on 74 crystals, 83 quadrupole couplings of various elements lay typically 10% from the measured ones, and within 25% four times in five, though small ones can be far off."}, "notes": ["The gradients are for atoms at rest. Vzz is the tensor's principal value of largest size. A coupling is the size of eQVzz/h, for the isotope's tabulated quadrupole moment Q (Stone, IAEA, INDC(NDS)-0833, 2021). A site's number counts its element's sites in the structure's order.", "Spin–orbit coupling is left out, which can move the gradients at and beside W. In our tests it moved some heavy elements' by next to nothing, and Bi's in Bi₂Se₃ by over half.", "We haven't compared a gradient at W1 and W2 with measurement, so the known error doesn't cover it.", "The remaining notes are on the crystal's structure and ground state.", "The gap of a halide in r²SCAN+rVV10 is typically 25 to 35% too narrow, by our tests."], "structure": {"cell": {"a": 7.808, "b": 8.139, "c": 9.092, "alpha": 98.05, "beta": 106.27, "gamma": 112.07}, "sites": [["W", "2i", 0.0138, 0.0582, 0.2282], ["W", "2i", 0.1284, 0.3552, 0.6205], ["N", "2i", 0.063, 0.2251, 0.3927], ["N", "2i", 0.0556, 0.1638, 0.6886], ["Cl", "2i", 0.07, 0.231, 0.0458], ["Cl", "2i", 0.193, 0.652, 0.4755], ["Cl", "2i", 0.2202, 0.5835, 0.8434], ["Cl", "2i", 0.3212, 0.0631, 0.2882], ["Cl", "2i", 0.3228, 0.048, 0.8846], ["Cl", "2i", 0.4483, 0.4087, 0.6608]], "relaxed_in": "r²SCAN+rVV10", "starting_structure": "a calculated one from the Materials Project"}, "values": {"sites": {"W1": {"Vzz_1e21_V_per_m2": 9.65, "asymmetry": 0.58}, "W2": {"Vzz_1e21_V_per_m2": -17.6, "asymmetry": 0.48}, "N1": {"Vzz_1e21_V_per_m2": -2.93, "asymmetry": 0.14, "isotope": "14N", "quadrupole_coupling_size_MHz": 1.45, "highest_NQR_line_MHz": 1.14}, "N2": {"Vzz_1e21_V_per_m2": -2.79, "asymmetry": 0.47, "isotope": "14N", "quadrupole_coupling_size_MHz": 1.38, "highest_NQR_line_MHz": 1.19}, "Cl1": {"Vzz_1e21_V_per_m2": 10.2, "asymmetry": 0.45, "Vzz_axis": "towards a neighbouring W", "isotope": "35Cl", "quadrupole_coupling_size_MHz": 20.2, "highest_NQR_line_MHz": 10.4}, "Cl2": {"Vzz_1e21_V_per_m2": 11.2, "asymmetry": 0.53, "Vzz_axis": "towards a neighbouring W", "isotope": "35Cl", "quadrupole_coupling_size_MHz": 22.1, "highest_NQR_line_MHz": 11.6}, "Cl3": {"Vzz_1e21_V_per_m2": 10.7, "asymmetry": 0.62, "Vzz_axis": "towards a neighbouring W", "isotope": "35Cl", "quadrupole_coupling_size_MHz": 21.2, "highest_NQR_line_MHz": 11.3}, "Cl4": {"Vzz_1e21_V_per_m2": 11.0, "asymmetry": 0.51, "Vzz_axis": "towards a neighbouring W", "isotope": "35Cl", "quadrupole_coupling_size_MHz": 21.6, "highest_NQR_line_MHz": 11.3}, "Cl5": {"Vzz_1e21_V_per_m2": 11.0, "asymmetry": 0.66, "Vzz_axis": "towards a neighbouring W", "isotope": "35Cl", "quadrupole_coupling_size_MHz": 21.8, "highest_NQR_line_MHz": 11.6}, "Cl6": {"Vzz_1e21_V_per_m2": 11.4, "asymmetry": 0.38, "Vzz_axis": "towards a neighbouring W", "isotope": "35Cl", "quadrupole_coupling_size_MHz": 22.5, "highest_NQR_line_MHz": 11.5}}}, "ground_state": {"method": "r²SCAN+rVV10", "program": "dft", "energy_above_hull_meV_per_atom": 3, "magnetic_order": "none"}, "notes_on_the_results": {"notes": ["By Löwdin's projections, Cl2's p orbital along the axis of Vzz holds 1.67 electrons, and the two across it 1.85 each on average; Cl5's p orbital along the axis of Vzz holds 1.63 electrons, and the two across it 1.83 each on average; Cl6's p orbital along the axis of Vzz holds 1.63 electrons, and the two across it 1.83 each on average. These counts move charge from anions to cations, so they compare only between sites with like neighbours, and to about 0.03 electron. In our tests an imbalance of under 0.2 electron followed the gradient poorly."]}, "run_times": {"this_property": ["r²SCAN+rVV10 single point with electric field gradients (20 atoms, 100 k-points): 36 s on 16 vCPUs (Intel Xeon).", "r²SCAN+rVV10 single point (20 atoms, 100 k-points): 56 s on 16 vCPUs (Intel Xeon).", "Together these used 25 vCPU-minutes."]}}